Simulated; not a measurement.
{"formula": "FeI2", "space_group": "C2/m", "property": "a calculation that gave no result", "of": "a U for most anions' p and metals' d shells, and the gap", "method": {"name": "ACBN0, starting from the crystal as relaxed in r²SCAN+U+rVV10 (U = 2.5 eV on Fe)", "program": "Octopus 16.4", "in_general": "ACBN0 gives most anions' p shells and most metals' filled or filling d shells a U, from their Hartree–Fock energy, self-consistently in PBEsol without spin–orbit coupling. Its orbitals aren't orthogonalised, which can change gaps by 1 eV. A magnet starts from its ground state's order, and its orbitals' states aren't searched. On 67 crystals, four magnetic, our tests missed measured gaps by 0.5 eV on average, and by up to 2.4. Our own scripts read the gaps from them."}, "notes": ["Its times may leave out other runs that it had begun."], "structure": {"cell": {"a": 7.097, "b": 4.024, "c": 6.782, "beta": 90.2}, "sites": [["Fe", "2a", 0, 0, 0], ["I", "4i", 0.3333, 0, 0.7599]], "relaxed_in": "r²SCAN+U+rVV10 (U = 2.5 eV on Fe)", "starting_structure": "a calculated one from the Materials Project"}, "notes_on_the_results": {"notes": ["It stopped with an error."]}, "run_times": {"this_calculation": ["Octopus, PBEsol ACBN0 self-consistent DFT+U ground state, unfinished (6 atoms, 32 k-points, 24×24×80 real-space grid, spin-polarised): 16 s on 16 vCPUs (Intel Xeon)."]}}